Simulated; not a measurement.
{"formula": "TiS2", "space_group": "P-3m1", "property": "an error bar on a formation energy", "method": {"name": "BEEF-vdW's ensemble, starting from the crystal as relaxed in r²SCAN+rVV10", "program": "VASP 6.6.1", "settings": {"compare": "elements"}, "run_in": "BEEF-vdW", "as_run": ["Energies in BEEF-vdW, by VASP. Each spread is one standard deviation over its ensemble of functionals, with the structures and densities held.", "The crystal was relaxed again in BEEF-vdW, without spin, as its ground state had no moments, and its volume grew by 9.7%."], "by_quantity": ["formation energy: BEEF-vdW, with its ensemble's spread"], "in_general": "The crystal, its elements and competing phases are relaxed in BEEF-vdW, which has an ensemble of variants (Wellendorff et al., 2012). All variants are GGAs with the same dispersion, so their spread misses shared errors. Of our 124 nonmagnetic compounds, 65% had a measured enthalpy within one spread. BEEF-vdW's formation enthalpies averaged 0.18 eV per atom too shallow for insulators, 0.12 for carbides, nitrides and borides, and about right for intermetallics. VASP gives the energies, their parts, forces and stresses, and ASE makes the ensemble's members from the parts. Our own scripts step the structures to their minima, take differences between phases, and work out the members' spread and shares."}, "notes": ["Energies in BEEF-vdW, by VASP. Each spread is one standard deviation over its ensemble of functionals, with the structures and densities held.", "It wasn't set against any competing phase."], "caution": "Some of these results are doubtful; see the notes after them.", "values": {"formation_energy_in_BEEF-vdW_in_eV_per_atom": "-1.299 (relaxed again to a c axis 8% longer than its ground state's)", "spread_of_the_formation_energy_over_BEEF-vdW's_ensemble_in_eV_per_atom": "0.128 (relaxed again to a c axis 8% longer than its ground state's)"}, "structure": {"cell": {"a": 3.411, "c": 5.74}, "sites": [["Ti", "1a", 0, 0, 0], ["S", "2d", "1/3", "2/3", 0.2448]], "relaxed_in": "r²SCAN+rVV10", "starting_structure": "a measured one from the Crystallography Open Database"}, "notes_on_the_results": {"notes": ["The crystal was relaxed again in BEEF-vdW, without spin, as its ground state had no moments, and its volume grew by 9.7%.", "Formation energy: −1.299 eV per atom, with a spread of 0.128, from hcp Ti (space group P6_3/mmc) and orthorhombic S₈ (space group Fddd).", "In BEEF-vdW the crystal relaxed again to a c axis 8% longer than its ground state's. So a difference from a value for the ground state's structure may be partly the structure's."], "on_the_method": {"uncertainty_of_the_calculation": {"formation energy": "0.13 eV per atom"}}}, "run_times": {"this_calculation": ["VASP, BEEF-vdW single point, 2 runs (3 atoms): 14 s (108 k-points, light settings) and 30 s (576 k-points) on 16 vCPUs.", "The learned potential PET-OMat, finite-difference Hessian to precondition DFT's relaxation, 3 runs (3 atoms): 7 to 8 s each on 4 vCPUs (Intel Xeon), summing to 23 s.", "VASP, BEEF-vdW relaxation, 3 runs (3 atoms): from 50 s (375 k-points, 3 steps) to 78 s (196 k-points, 5 steps) on 16 vCPUs (AMD EPYC), summing to 3.2 min.", "VASP, BEEF-vdW single point with its error ensemble, 2 runs: 19 s (3 atoms, 375 k-points) and 30 s (2 atoms, 3,888 k-points) on 16 vCPUs.", "VASP, BEEF-vdW single point with its error ensemble (32 atoms, 32 k-points): 2.8 min on 32 vCPUs (AMD EPYC).", "Together these used 2.8 vCPU-hours."]}}